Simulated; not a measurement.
{"formula": "Cd2ZnO3", "space_group": "Imm2", "property": "a calculation that gave no result", "of": {"calculation": "a switching path"}, "method": {"name": "a switching path, for the crystal as relaxed in r²SCAN", "program": "The DFT code for the ground state"}, "notes": ["The remaining notes are on the crystal's structure and ground state.", "The gap of an oxide of Zn, Cd, In or tetravalent Sn in r²SCAN is often half the real one."], "structure": {"cell": {"a": 3.42, "b": 10.414, "c": 4.924}, "sites": [["Cd", "4d", 0, 0.3369, 0], ["Zn", "2a", 0, 0, 0.0044], ["O", "2b", 0, 0.5, 0.7157], ["O", "4d", 0, 0.1548, 0.7773]], "relaxed_in": "r²SCAN", "starting_structure": "a calculated one from the Alexandria database"}, "ground_state": {"method": "r²SCAN", "program": "dft", "energy_above_hull_meV_per_atom": 77, "magnetic_order": "none"}, "notes_on_the_results": {"notes": ["The polarisation would be the change from a reference, a non-polar structure halfway to the reversed crystal, and each one that DFT was given couldn't be relaxed, or changed too far as it relaxed. The search found only far references, which take a large shear, or a shift of over 1.2 Å for some atom or 0.56 Å as a root mean square. A real crystal may well not switch by so long a route. Of four far references that were found, DFT was given only the nearest two."]}, "run_times": {"this_calculation": ["The learned potential PET-OMat, screening of polarisation-switching paths (6 atoms, 4 paths): 15 s on 4 vCPUs (AMD EPYC).", "r²SCAN relaxation, 2 runs (6 atoms): 7 s (243 k-points, 2 steps) and 23 s (192 k-points, 12 steps) on 4 vCPUs (AMD EPYC).", "r²SCAN relaxation, 3 runs (6 atoms): from 7 s (250 k-points, 3 steps) to 18 s (210 k-points, 12 steps) on 16 vCPUs (AMD EPYC), summing to 37 s.", "r²SCAN single point (6 atoms, 512 k-points): 8 s on 4 vCPUs (AMD EPYC).", "Together these used 13 vCPU-minutes."]}}